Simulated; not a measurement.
{"formula": "MgTaNbO6", "space_group": "P2_12_12", "property": "band gap under pressure", "method": {"name": "r²SCAN, from cells of slightly less and more volume with the shape and atoms relaxed, at 0 K", "program": "dft", "known_error": "In our tests of r²SCAN on nine mostly stiff crystals without moments, the gap's dE/d ln V was on average 1.0 eV from the measured one and its dE/dP 7 meV per GPa, though a soft crystal's error per GPa can be many times that."}, "notes": ["The slopes leave out spin–orbit coupling, which can change them.", "The remaining notes are on the crystal's structure and ground state.", "In a wide-gap oxide of Ti, V, Nb, Ta, Mo or W, the gap in r²SCAN is typically 0 to 15% below the measured edge of absorption, by our tests."], "structure": {"cell": {"a": 5.034, "b": 14.202, "c": 5.715}, "sites": [["Mg", "2a", 0, 0, 0.0812], ["Mg", "2b", 0, 0.5, 0.5927], ["Ta", "4c", 0.0051, 0.3394, 0.0721], ["Nb", "4c", 0.005, 0.1588, 0.5659], ["O", "4c", 0.1593, 0.079, 0.3634], ["O", "4c", 0.1599, 0.4204, 0.8675], ["O", "4c", 0.1664, 0.7436, 0.375], ["O", "4c", 0.1712, 0.755, 0.8758], ["O", "4c", 0.1785, 0.0959, 0.8529], ["O", "4c", 0.1787, 0.4039, 0.3568]], "relaxed_in": "r²SCAN", "starting_structure": "a guess, made by putting other elements into another crystal's structure, and relaxing or resizing it with learned potentials"}, "values": {"gap_slope_with_pressure_meV_per_GPa": 9.5, "gap_slope_with_log_volume_eV": -1.45, "least_direct_gap_slope_with_log_volume_eV": -1.45, "hydrostatic_bulk_modulus_GPa": 152}, "ground_state": {"method": "r²SCAN", "program": "dft", "energy_above_hull_meV_per_atom": 0, "band_gap_eV": 4.21, "band_gap_with_spin_orbit_eV": 4.2, "magnetic_order": "none"}, "notes_on_the_results": {"notes": ["With 2% less and more volume (steps of 0.02 in ln V), and the shape and atoms relaxed, the pressure changes by +3.18 and −2.89 GPa, which is a bulk modulus of 152 GPa. Each 1% of volume changes a by 0.28%, b by 0.30% and c by 0.42%.", "The r²SCAN gap changes by +29 meV when squeezed and by −28 meV when stretched, so dE/d ln V is −1.45 eV and dE/dP is 9.5 meV per GPa.", "The gap stays direct, so the least direct gap has nearly the same slope."]}, "run_times": {"this_property": ["r²SCAN relaxation in a fixed cell, 6 runs (36 atoms, 100 k-points): from 52 s (3 steps) to 3.1 min (6 steps) on 16 vCPUs (Intel Xeon), summing to 10 min.", "r²SCAN single point with band energies, 3 runs (36 atoms, 24 k-points, bands at 54 k-points): 26 to 36 s each on 16 vCPUs (Intel Xeon), summing to 98 s.", "Together these used 3.2 vCPU-hours."]}}